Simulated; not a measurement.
{"formula": "Mn3Au5", "space_group": "C2/m", "property": "orbital make-up of the electronic states", "method": {"name": "r²SCAN, with Löwdin's projections of the states", "program": "our DFT code", "known_error": "In our tests on 61 crystals, our DFT code and VASP agreed within 0.05 eV on a centre and 1 point on a share nine times in ten, but another choice of orbitals often changes a share by 10 to 60% of itself, and typically moves a centre by 0.1 eV, or by 0.3 for an early metal's d and 0.7 for a metal's p."}, "notes": ["Our DFT code projects the states on free atoms' orbitals, made orthogonal by Löwdin's method, and our own script averages over energy, so counts and shares are approximate.", "A shell's centre is the mean energy of the middle 80% of its filled states, over all its element's atoms, and its marks are the means around their 10% and 90% points. Its count includes its share of the bonds, so a formally empty shell has one too.", "Energies are from the Fermi level, and states are counted down to −12 eV. A shell may have gaps between its marks, so its centre is a mean and needn't be a level. Weight in a distant band can pull a mark far out, and the centre too.", "Densities of states are of both spins, and are converged to about 5%, except beside narrow peaks and in dips. Those at the Fermi level are averaged over about 0.1 eV, so beside a steep edge they take in its tail.", "These states are calculated without spin–orbit coupling, which would split Au 5d.", "The remaining notes are on the crystal's structure and ground state.", "r²SCAN can give a metal moments that are too large, or that the real one lacks, and can choose the wrong order.", "r²SCAN's large moments on Mn made several metals' volumes over 5% too large in our tests."], "caution": "Some of these results are doubtful; see the notes after them.", "values": {"filled_shells": {"Mn 3d": {"electrons_per_atom": 5.5, "centre_eV": -3.55, "lower_mark_eV": -5.7, "upper_mark_eV": -2.0}, "Au 5d": {"electrons_per_atom": 9.7, "centre_eV": -4.93, "lower_mark_eV": -6.6, "upper_mark_eV": -3.0}}, "states_at_the_fermi_level_per_eV_per_atom": 0.34, "mean_states_per_eV_per_atom_in_ranges_from_the_fermi_level": {"−1.5 to 0 eV": 0.33, "−0.3 to 0 eV": 0.35, "0 to 0.3 eV": 0.32, "0 to 1.5 eV": 0.5}, "shares_at_the_fermi_level_percent": {"Mn 3d": 29, "Au 5d": 13, "the rest": 58}, "states_at_the_fermi_level_per_eV_per_atom_of_its_element": {"Mn 3d": 0.26, "Au 5d": 0.071}}, "structure": {"cell": {"a": 8.595, "b": 7.232, "c": 4.335, "beta": 94.04}, "sites": [["Mn", "2a", 0, 0, 0], ["Mn", "4i", 0.2671, 0, 0.4991], ["Au", "2b", 0, 0.5, 0], ["Au", "4e", 0.25, 0.25, 0], ["Au", "4h", 0, 0.221, 0.5]], "relaxed_in": "r²SCAN", "starting_structure": "a calculated one from the Alexandria database"}, "ground_state": {"method": "r²SCAN", "program": "our DFT code", "energy_above_hull_meV_per_atom": 53, "magnetic_order": "antiferromagnetic"}, "notes_on_the_results": {"notes": ["Within 1.5 eV of the Fermi level the density of states, per eV and atom and averaged over about 0.1 eV, is highest (0.96) at the upper end of that range. Within 1.5 eV of the Fermi level it is lowest (0.23) at −1.20 eV.", "The rest of the states lies in shells that aren't named, such as most elements' outer s, or in no orbital, as between the atoms. At the Fermi level it is so large that the named shells are a poor description. Most metals' empty p shells aren't projected on, so their neighbours' counts and shares take in part of that weight.", "The remaining notes are on the crystal's structure and ground state.", "The crystal's relaxation began in space group Cmmm with 8 atoms in the primitive cell, and didn't keep that symmetry.", "Another structure of this formula, one from Alexandria in space group P4/mmm, lies 51 meV per atom below the crystal."]}, "run_times": {"this_property": ["Our DFT code, r²SCAN single point with density of states (16 atoms, 7×7×7 k-mesh, 12×12×12 k-mesh for the density of states, spin-polarised): 4.0 min on 16 vCPUs (Intel Xeon)."]}}